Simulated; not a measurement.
{"formula": "Fe3AuN", "space_group": "Pm-3m", "property": "band gap", "method": {"name": "HSE06, without phonons or spin–orbit coupling", "program": "dft", "known_error": "In our tests HSE06 left no gap in two magnets that are measured to have one of about 1 eV or more."}, "notes": ["The calculation keeps the crystal's symmetry, so it could miss a gap that needs orbitals or charges to order, or atoms to pair.", "The remaining notes are on the crystal's structure and ground state.", "r²SCAN can give a metal moments that are too large, or that the real one lacks, and can choose the wrong order."], "caution": "Some of these results are doubtful; see the notes after them.", "values": {"band_gap_eV": 0.0}, "structure": {"cell": {"a": 3.881}, "sites": [["Fe", "3c", 0, 0.5, 0.5], ["Au", "1a", 0, 0, 0], ["N", "1b", 0.5, 0.5, 0.5]], "relaxed_in": "r²SCAN", "starting_structure": "a calculated one, made by putting other elements into a structure from the Materials Project or the Crystallography Open Database and relaxing it with the learned potential PET-OMat"}, "ground_state": {"method": "r²SCAN", "program": "dft", "energy_above_hull_meV_per_atom": 0, "band_gap_eV": 0.0, "band_gap_with_spin_orbit_eV": 0.0, "magnetic_order": "ferromagnetic"}, "notes_on_the_results": {"notes": ["Neither spin has a gap at the Fermi level in HSE06.", "HSE06's state is the lower of two that were found with the d or f orbitals filled differently, by 42 meV per atom."]}, "run_times": {"this_property": ["HSE06 single point with band energies, 2 runs (5 atoms, 256 k-points, bands at 3 k-points, spin-polarised): 1.8 to 3.1 min each on 16 vCPUs (AMD EPYC).", "PBEsol+U single point (5 atoms, 54 k-points, spin-polarised): 3 s on 4 vCPUs (AMD EPYC).", "PBEsol+U search for the lowest filling of the orbitals (5 atoms, 54 k-points, spin-polarised, light settings): 84 s on 4 vCPUs (AMD EPYC).", "PBEsol+U single point (5 atoms, 54 k-points, spin-polarised): 6 s on 4 vCPUs (AMD EPYC).", "Together these used 84 vCPU-minutes."]}}